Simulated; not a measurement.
{"formula": "Sr2MgAs2", "space_group": "Cmc2_1", "property": "refractive index and optical absorption", "method": {"name": "r²SCAN+rVV10 by independent particles, moved to HSE06's gap, without excitons, local fields, phonons or spin–orbit coupling", "program": "dft", "known_error": "In our tests on 54 crystals with direct gaps over 1.2 eV, it missed the refractive index measured below the gap by 3% on average, while Abbe numbers were about a quarter too high, and absorption near the edge was often only half the measured."}, "notes": ["The onsets share the error of HSE06's gap. In our tests on 150 semiconductors to which it gave 1 to 4 eV, HSE06 missed the measured gap by 0.3 eV on average, and was up to about 1 eV too narrow in ionic ones.", "The remaining notes are on the crystal's structure and ground state.", "The gap in r²SCAN+rVV10 is typically 20 to 30% too narrow, by our tests."], "caution": "Some of these results are doubtful; see the notes after them.", "values": {"refractive_index_at_long_wavelengths": 2.76, "electronic_permittivity": 7.59, "refractive_index_at_589_nm": 3.28, "refractive_index_at_589_nm_by_polarisation": {"along a": 3.23, "along b": 3.25, "along c": 3.37}, "birefringence_at_long_wavelengths": 0.027, "birefringence_at_589_nm": 0.139, "abbe_number": null, "onset_of_direct_absorption_at_1_per_μm_eV": 1.99, "onset_above_band_gap_eV": 0.15, "onset_of_direct_absorption_at_10_per_μm_eV": 2.63, "direct_absorption_at_589_nm_per_μm": 3.1, "efficiency_of_an_ideal_solar_cell_0.5_μm_thick_by_direct_absorption_percent": 21.2}, "structure": {"cell": {"a": 4.438, "b": 16.758, "c": 7.66}, "sites": [["Sr", "4a", 0, 0.0366, 0], ["Sr", "4a", 0, 0.2037, 0.3339], ["Mg", "4a", 0, 0.405, 0.1493], ["As", "4a", 0, 0.1713, 0.7329], ["As", "4a", 0, 0.44, 0.7966]], "relaxed_in": "r²SCAN+rVV10", "starting_structure": "a calculated one, made by putting other elements into a structure from the Materials Project or the Crystallography Open Database and relaxing it with the learned potential PET-OMat"}, "ground_state": {"method": "r²SCAN+rVV10", "program": "dft", "energy_above_hull_meV_per_atom": 0, "magnetic_order": "none"}, "notes_on_the_results": {"notes": ["Every transition is moved up by 0.21 eV, which makes the least direct gap 1.89 eV, as in HSE06. The band gap in HSE06 is 1.84 eV, and without phonons nothing is absorbed between the two.", "The transition across r²SCAN+rVV10's least direct gap, at Γ, is allowed: its Kane energy 2|p|²/m is 1.07 eV, as a mean over polarisations (3.2 along a, 0.00 along b and 0.00 along c). Another strong transition lies only 0.09 eV higher, and isn't counted.", "The polarisations' onsets lie close together: their spread, from where one reaches 1 per μm to where all do, is 0.03 eV.", "Up to 9 eV, the mean ε₂, smoothed, has a peak of 12 at 4.3 eV.", "Light of 589 nm lies above the direct gap, so the index there is the real part of a complex one, which we haven't tested and which can change fast with the wavelength. The mean index rises by 0.4632 from 656 to 486 nm, for an Abbe number of 4.9, which doesn't count, since the crystal absorbs at or near those wavelengths.", "Sunlight (AM1.5G) offers 18.4 mA/cm² above the band gap of 1.84 eV, of which a film 500 nm thick on a mirror, with no reflection at its front, absorbs 14.9. With only the radiative loss of a perfect absorber with that gap, a film's efficiency would be 21.2%.", "Spin–orbit coupling, which is left out, narrows the band gap by 0.06 eV, and may move the onsets by as much."]}, "run_times": {"this_property": ["HSE06 single point with band energies (10 atoms, 45 k-points, bands at 5 k-points): 29 s on 16 vCPUs (AMD EPYC).", "r²SCAN+rVV10 single point with independent-particle optics, 2 runs (10 atoms, 60 k-points): 32 s (1 k-point for the optics, 39 empty bands) and 4.7 min (71 empty bands) on 4 vCPUs (AMD EPYC).", "Together these used 28 vCPU-minutes."]}}